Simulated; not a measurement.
{"molecule": "SiH3SiH", "what": "The cross section and rate for the ionisation of silylsilylene by electrons, with its polarisability, in the gas", "formula": "H4Si2", "ligands": {"SiH3": "silyl"}, "about": "Each species is calculated as one molecule in vacuum, in its lowest form found. Molecules are chosen to fill series, and some have never been made.", "series": ["The ions of Si2Hₙ, in the gas", "The ions of MH(SiH3), in the gas", "The ions of Si(SiH3)X, in the gas", "The ions of SiHX, in the gas", "The ions of SiHₙ(SiH3), in the gas", "The ions of SiH₂₋ₙ(SiH3)ₙ, in the gas", "The ions of SiH(SiH3)ₙ, in the gas"], "method": {"structure": "The lowest form found of the neutral, a singlet, from starts that the learned potential OrbMol-v2 proposed. It was relaxed in ωB97X-D3(BJ), in PySCF.", "cross_section": "The binary-encounter-Bethe (BEB) model of Kim and Rudd (Phys. Rev. A 50, 3954), a formula with no fitted constant, on the binding and kinetic energies of Hartree–Fock orbitals from PySCF 2.15.1. Those are in def2-TZVP. The level with the largest share (96%) of the orbital that ωB97X-D3(BJ)'s ion lacks is moved to ωB97M-V's vertical ionisation energy, as is any that lies above that, and the others keep Hartree–Fock's energies, which are often too deep. The rates depend strongly on those levels, so they're rougher than the peak. It's the total over all the ions that a collision gives, but leaves out excitation followed by autoionisation. Orbitals of like energies are listed together. Atoms beyond Ne have that basis uncontracted, and SBKJC core potentials, after Huo and Kim (Chem. Phys. Lett. 319, 576). Ionisation from those cores is left out.", "on_G₀W₀'s_levels": "The same sum, on ωB97X-D3(BJ)'s orbitals in that basis, with their binding energies from PySCF's G₀W₀ (density-fitted, by analytic continuation), and with no level moved. Each estimates a band of the photoelectron spectrum, without spin–orbit coupling, though beyond about 20 eV a real band often breaks up into satellites. Levels that DFT puts deeper than 40 eV only keep DFT's energies, and are marked so. A level's make-up is Löwdin's, in the free atoms' orbitals.", "dipole_and_polarisability": "ωB97M-V without its VV10 term, in PySCF, with all electrons in x2c-TZVPPall and diffuse functions. The polarisability is the electronic part alone, from the dipole in small static fields."}, "checks_against_measurements": ["On 13 measured peak cross sections of main-group molecules (etchants, CO2 and halides of Si, Ga, Ge and Sn), BEB on Hartree–Fock's levels is off by a mean of 1.54 Å² (20.6%), and it misses the limits that were set beforehand (20% in values, 50% in their differences, and 85% of those with the right sign). Its mean signed error is -9.8%, and its largest is 3.71 Å². Its differences between related molecules are 38% off, and 10 of the 11 that are clearly not zero have the right sign. On those 13, BEB on G₀W₀'s levels is off by 22.7%, and misses the limits too. On 7 more (alcohols, oxides of nitrogen and C2H2), which are too few to judge, the two are off by 12.5% and 20.6%, or 16.1% and 19.5% with a rough value for SiMe4.", "The rates, and the cross sections away from the peak, aren't checked.", "On 240 measured photoelectron bands up to 20 eV, of 50 small closed-shell molecules with no metal (matched in order), G₀W₀ is off by a mean of 0.24 eV (1.6%) and at most 1.0 eV, which passes the limit of 3% that was set beforehand. On 58 measured first bands of closed shells, many with heavy atoms, G₀W₀ is off by a mean of 0.15 eV (1.3%) and at most 0.5 eV, which passes the limit of 3% that was set beforehand. Radicals' aren't checked.", "On 16 measured polarisabilities (of hydrides, halides, three metallocenes and OsO4), ωB97M-V is off by a mean of 0.31 Å³ (3.6%), which passes the limit of 6% that was set beforehand, as do its trends. It had no case like this one, so this counts as unchecked."], "vertical_ionisation_energy_eV": {"ωB97M-V": 8.79, "PBE0-D3(BJ)": 8.69, "r²SCAN-D4": 8.64, "B2GP-PLYP-D3(BJ)": 8.7, "CCSD(T)": 8.88}, "Hartree–Fock_orbitals_[binding_eV,kinetic_eV,electrons]": [[8.8, 11.8, 2, "moved to the ionisation energy"], [11.2, 13.9, 2], [13.2, 14.1, 4], [17.1, 10.3, 2], [20.2, 7.5, 2]], "BEB_cross_section_Å²": {"10 eV": 0.366, "12 eV": 1.06, "15 eV": 2.54, "20 eV": 4.83, "30 eV": 7.63, "50 eV": 9.03, "70 eV": 8.84, "100 eV": 8.03, "200 eV": 5.76, "500 eV": 3.13, "1000 eV": 1.84}, "its_peak": {"eV": 54, "Å²": 9.05}, "BEB_rate_coefficient_for_Maxwellian_electrons_m³_per_s": {"kT = 2 eV": {"value": 5.3e-16, "with_the_methods'_highest_and_lowest_ionisation_energies": [5.1e-16, 5.8e-16]}, "kT = 3 eV": {"value": 3.5e-15, "with_the_methods'_highest_and_lowest_ionisation_energies": [3.4e-15, 3.7e-15]}, "kT = 5 eV": {"value": 1.9e-14, "with_the_methods'_highest_and_lowest_ionisation_energies": [1.8e-14, 1.9e-14]}, "kT = 10 eV": {"value": 8e-14, "with_the_methods'_highest_and_lowest_ionisation_energies": [8e-14, 8.2e-14]}}, "on_G₀W₀'s_levels": {"G₀W₀_levels_[binding_eV,kinetic_eV,electrons,make-up]": [[8.9, 12.1, 2, "72% Si 3p"], [11.0, 14.2, 2, "52% Si 3p, 38% H 1s"], [12.6, 13.9, 4, "55% H 1s, 41% Si 3p"], [16.0, 10.2, 2, "45% Si 3s, 38% H 1s"], [18.3, 7.4, 2, "61% Si 3s, 31% H 1s"]], "BEB_cross_section_Å²": {"10 eV": 0.301, "12 eV": 1.02, "15 eV": 2.67, "20 eV": 5.19, "30 eV": 8.14, "50 eV": 9.54, "70 eV": 9.3, "100 eV": 8.42, "200 eV": 6.02, "500 eV": 3.26, "1000 eV": 1.91}, "its_peak": {"eV": 53, "Å²": 9.55}, "BEB_rate_coefficient_for_Maxwellian_electrons_m³_per_s": {"kT = 2 eV": 5.2e-16, "kT = 3 eV": 3.6e-15, "kT = 5 eV": 2e-14, "kT = 10 eV": 8.5e-14}, "agreement": "Its first level, at 8.94 eV, is 2% above ωB97M-V's vertical ionisation energy. Its peak is 6% above that on Hartree–Fock's levels, and its rate at kT = 3 eV is 2% above theirs."}, "in_ωB97M-V": {"dipole_moment_D": 0.31, "mean_polarisability_Å³": 10.0}, "atoms_in_ωB97X-D3(BJ)_Å": "Si 0.000 0.000 0.000; H 1.364 -0.419 -0.523; Si 0.446 -1.239 1.966; H 0.485 -2.669 1.543; H 1.767 -0.891 2.556; H -0.585 -1.107 3.028", "run_times": ["ωB97X-D3(BJ) relaxations of a neutral species, with its vibrations, and its single points in four functionals and with spin–orbit coupling, and its ions at that structure, its Hartree–Fock orbitals and its dipole in small fields, in PySCF (6 atoms): 121 s on 4 vCPUs (AMD EPYC).", "ωB97X-D3(BJ) single points of a neutral and its cation, with the neutral's Hartree–Fock orbitals and G0W0 levels, in PySCF (6 atoms): 22 s on 4 vCPUs (AMD EPYC)."]}